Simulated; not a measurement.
{"formula": "ZrSiTe4", "space_group": "Cmc2_1", "property": "band gap under pressure", "method": {"name": "r²SCAN+rVV10, from cells of slightly less and more volume with the shape and atoms relaxed, at 0 K", "program": "dft", "known_error": "In our tests of r²SCAN on nine mostly stiff crystals without moments, the gap's dE/d ln V was on average 1.0 eV from the measured one and its dE/dP 7 meV per GPa, though a soft crystal's error per GPa can be many times that."}, "notes": ["Its molecules, chains or layers are only weakly bound to one another, so the modulus, and any slope per GPa, is rough.", "The slopes leave out spin–orbit coupling, which can change them.", "The remaining notes are on the crystal's structure and ground state.", "Without spin–orbit coupling, a narrow gap in r²SCAN+rVV10 of a compound of Sb, Te, Hg or Tl can be too wide as well as too narrow."], "values": {"gap_slope_with_pressure_meV_per_GPa": -79.5, "gap_slope_with_log_volume_eV": 2.11, "least_direct_gap_slope_with_log_volume_eV": 2.86, "hydrostatic_bulk_modulus_GPa": 26.5}, "structure": {"cell": {"a": 3.977, "b": 16.096, "c": 10.984}, "sites": [["Zr", "4a", 0, 0.1546, 0], ["Si", "4a", 0, 0.2691, 0.1919], ["Te", "4a", 0, 0.1258, 0.7218], ["Te", "4a", 0, 0.2194, 0.4183], ["Te", "4a", 0, 0.3986, 0.6863], ["Te", "4a", 0, 0.4807, 0.4676]], "relaxed_in": "r²SCAN+rVV10", "starting_structure": "a calculated one from the Alexandria database"}, "ground_state": {"method": "r²SCAN+rVV10", "program": "dft", "energy_above_hull_meV_per_atom": 14, "band_gap_eV": 0.5, "band_gap_with_spin_orbit_eV": 0.44, "magnetic_order": "none"}, "notes_on_the_results": {"notes": ["With 2% less and more volume (steps of 0.02 in ln V), and the shape and atoms relaxed, the pressure changes by +0.58 and −0.48 GPa, which is a bulk modulus of 26.5 GPa. Each 1% of volume changes a by 0.15%, b by 0.68% and c by 0.16%.", "The r²SCAN+rVV10 gap changes by −42 meV when squeezed and by +42 meV when stretched, so dE/d ln V is 2.11 eV and dE/dP is −79.5 meV per GPa.", "The least direct gap changes by −59 meV when squeezed and by +55 meV when stretched, so its dE/d ln V is 2.86 eV and its dE/dP is −107.9 meV per GPa."]}, "run_times": {"this_property": ["r²SCAN+rVV10 relaxation in a fixed cell, 6 runs (12 atoms, 120 k-points): from 10 s (1 step) to 32 s (6 steps) on 16 vCPUs (AMD EPYC), summing to 1.9 min.", "r²SCAN+rVV10 single point with band energies, 3 runs (12 atoms, bands at 54 k-points): from 12 s (80 k-points) to 14 s (81 k-points) on 16 vCPUs (AMD EPYC), summing to 40 s.", "Together these used 41 vCPU-minutes."]}}